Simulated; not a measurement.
{"formula": "BaSr5O6", "space_group": "C2/m", "property": "infrared spectrum", "method": {"name": "r²SCAN, from the harmonic vibrations at Γ and the Born charges", "program": "dft", "known_error": "In our tests of r²SCAN on 200 measured infrared and Raman lines of 41 crystals, half of the frequencies were within 1.6% and nine in ten within 7%, soft ones worst, but no intensity was compared with a measurement."}, "notes": ["By symmetry, the optical modes are 7Ag + 8Bg, seen in Raman spectra alone; and 7Au + 11Bu, seen in infrared spectra alone.", "Only a few kinds of bond are examined in naming a mode's motion, so it may also stretch others.", "The lines are at their harmonic, transverse frequencies. Stability away from Γ wasn't calculated. Intensities are areas, averaged over directions and for a mole of the formula as it's written. A relative one has the largest as 100, and is null where symmetry forbids the line. Brackets give the direction of the field that is absorbed. Only the main shares of the kinetic energy are given.", "The remaining notes are on the crystal's structure and ground state.", "The gap in r²SCAN is typically 20 to 30% too narrow, by our tests."], "caution": "Some of these results are doubtful; see the notes after them.", "values": {"infrared_active_lines": 18, "strongest_line_cm-1": 178, "its_intensity_km_per_mol": 1898, "total_intensity_km_per_mol": 7827, "highest_polar_longitudinal_frequency_cm-1": 463, "lines": [{"frequency_cm-1": 91, "symmetry": "Bu (⊥ b)", "relative_intensity": 1, "raman_active": false, "kinetic_energy": "Sr 49%, Ba 49%"}, {"frequency_cm-1": 94, "symmetry": "Au (∥ b)", "relative_intensity": 0, "raman_active": false, "kinetic_energy": "Sr 65%, Ba 34%"}, {"frequency_cm-1": 97, "symmetry": "Bu (⊥ b)", "relative_intensity": 2, "raman_active": false, "kinetic_energy": "Sr 51%, Ba 46%"}, {"frequency_cm-1": 114, "symmetry": "Bu (⊥ b)", "relative_intensity": 3, "raman_active": false, "kinetic_energy": "Sr 76%, Ba 21%"}, {"frequency_cm-1": 114, "symmetry": "Bg", "relative_intensity": null, "raman_active": true, "kinetic_energy": "Sr 100%"}, {"frequency_cm-1": 122, "symmetry": "Bg", "relative_intensity": null, "raman_active": true, "kinetic_energy": "Sr 100%"}, {"frequency_cm-1": 137, "symmetry": "Au (∥ b)", "relative_intensity": 0, "raman_active": false, "kinetic_energy": "Sr 67%, Ba 31%"}, {"frequency_cm-1": 149, "symmetry": "Ag", "relative_intensity": null, "raman_active": true, "kinetic_energy": "Sr 99%"}, {"frequency_cm-1": 157, "symmetry": "Bu (⊥ b)", "relative_intensity": 2, "raman_active": false, "kinetic_energy": "Sr 81%, Ba 18%"}, {"frequency_cm-1": 157, "symmetry": "Bg", "relative_intensity": null, "raman_active": true, "kinetic_energy": "Sr 98%"}, {"frequency_cm-1": 159, "symmetry": "Au (∥ b)", "relative_intensity": 22, "raman_active": false, "kinetic_energy": "Sr 69%, O 19%"}, {"frequency_cm-1": 166, "symmetry": "Bu (⊥ b)", "relative_intensity": 26, "raman_active": false, "kinetic_energy": "Sr 63%, O 23%"}, {"frequency_cm-1": 178, "symmetry": "Bu (⊥ b)", "relative_intensity": 100, "raman_active": false, "kinetic_energy": "O 79%, Sr 20%", "motion": "stretches Sr–O"}, {"frequency_cm-1": 179, "symmetry": "Ag", "relative_intensity": null, "raman_active": true, "kinetic_energy": "Sr 100%"}, {"frequency_cm-1": 184, "symmetry": "Bg", "relative_intensity": null, "raman_active": true, "kinetic_energy": "Sr 97%"}, {"frequency_cm-1": 192, "symmetry": "Au (∥ b)", "relative_intensity": 100, "raman_active": false, "kinetic_energy": "O 68%, Sr 31%", "motion": "stretches Sr–O"}, {"frequency_cm-1": 195, "symmetry": "Bu (⊥ b)", "relative_intensity": 88, "raman_active": false, "kinetic_energy": "O 61%, Sr 36%", "motion": "stretches Sr–O"}, {"frequency_cm-1": 220, "symmetry": "Bu (⊥ b)", "relative_intensity": 10, "raman_active": false, "kinetic_energy": "Sr 88%"}, {"frequency_cm-1": 241, "symmetry": "Bu (⊥ b)", "relative_intensity": 6, "raman_active": false, "kinetic_energy": "O 97%", "motion": "stretches Sr–O"}, {"frequency_cm-1": 245, "symmetry": "Bg", "relative_intensity": null, "raman_active": true, "kinetic_energy": "O 100%", "motion": "stretches Sr–O"}, {"frequency_cm-1": 248, "symmetry": "Ag", "relative_intensity": null, "raman_active": true, "kinetic_energy": "O 100%", "motion": "stretches Sr–O"}, {"frequency_cm-1": 254, "symmetry": "Au (∥ b)", "relative_intensity": 10, "raman_active": false, "kinetic_energy": "O 99%", "motion": "stretches Sr–O"}, {"frequency_cm-1": 258, "symmetry": "Bg", "relative_intensity": null, "raman_active": true, "kinetic_energy": "O 98%", "motion": "stretches Sr–O"}, {"frequency_cm-1": 273, "symmetry": "Ag", "relative_intensity": null, "raman_active": true, "kinetic_energy": "O 100%", "motion": "stretches Sr–O"}, {"frequency_cm-1": 274, "symmetry": "Bu (⊥ b)", "relative_intensity": 22, "raman_active": false, "kinetic_energy": "O 97%"}, {"frequency_cm-1": 278, "symmetry": "Bg", "relative_intensity": null, "raman_active": true, "kinetic_energy": "O 98%", "motion": "stretches Sr–O"}, {"frequency_cm-1": 280, "symmetry": "Bu (⊥ b)", "relative_intensity": 15, "raman_active": false, "kinetic_energy": "O 98%"}, {"frequency_cm-1": 297, "symmetry": "Bg", "relative_intensity": null, "raman_active": true, "kinetic_energy": "O 100%"}, {"frequency_cm-1": 346, "symmetry": "Au (∥ b)", "relative_intensity": 0, "raman_active": false, "kinetic_energy": "O 99%", "motion": "stretches Sr–O"}, {"frequency_cm-1": 350, "symmetry": "Au (∥ b)", "relative_intensity": 5, "raman_active": false, "kinetic_energy": "O 100%", "motion": "stretches Sr–O"}, {"frequency_cm-1": 351, "symmetry": "Ag", "relative_intensity": null, "raman_active": true, "kinetic_energy": "O 100%", "motion": "stretches Sr–O"}, {"frequency_cm-1": 357, "symmetry": "Ag", "relative_intensity": null, "raman_active": true, "kinetic_energy": "O 100%", "motion": "stretches Sr–O"}, {"frequency_cm-1": 430, "symmetry": "Ag", "relative_intensity": null, "raman_active": true, "kinetic_energy": "O 100%", "motion": "stretches Sr–O"}]}, "structure": {"cell": {"a": 6.405, "b": 11.094, "c": 6.397, "beta": 109.5}, "sites": [["Ba", "2a", 0, 0, 0], ["Sr", "2d", 0, 0.5, 0.5], ["Sr", "4g", 0, 0.3335, 0], ["Sr", "4h", 0, 0.1682, 0.5], ["O", "4i", 0.2595, 0, 0.7438], ["O", "8j", 0.2426, 0.3275, 0.7458]], "relaxed_in": "r²SCAN", "starting_structure": "a calculated one from the Alexandria database"}, "ground_state": {"method": "r²SCAN", "program": "dft", "energy_above_hull_meV_per_atom": 16, "magnetic_order": "none"}, "notes_on_the_results": {"notes": ["The second strongest line, at 192 cm⁻¹, is 100% as strong as the strongest, so a small error could make them change places.", "The Born charges, as means over directions and each element's atoms, are 2.70 for Ba, 2.42 for Sr and −2.47 for O."]}, "run_times": {"this_property": ["r²SCAN DFPT Γ-point phonons, permittivity and Born charges with their ground state (12 atoms, 36 k-points, further k-points of its own for the field's response): 25 s on 16 vCPUs (AMD EPYC)."]}}